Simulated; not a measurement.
{"formula": "Cs2RbScF6", "space_group": "I4/m", "property": "effective masses", "method": {"name": "r²SCAN without spin–orbit coupling or phonons, as the bare bands' conductivity masses, averaged over each edge's carriers at 300 K", "program": "The DFT code and BoltzTraP2 26.3.1", "known_error": "We have no test on bands as narrow as its holes', whose masses depend strongly on the functional, and whose real carriers often hop as small polarons, while in our tests the electrons' masses of 12 semiconductors were 8% off HSE06's."}, "notes": ["A carrier's mass is the harmonic mean over directions.", "The distance to the next band is the least at one k-point, among the states within 0.1 eV of the edge.", "Coordinates of k are in the reciprocal axes of the conventional cell.", "The remaining notes are on the crystal's structure and ground state.", "The gap of a halide in r²SCAN is typically 25 to 35% too narrow, by our tests."], "structure": {"cell": {"a": 6.595, "c": 9.444}, "sites": [["Cs", "4d", 0, 0.5, 0.25], ["Rb", "2a", 0, 0, 0], ["Sc", "2b", 0, 0, 0.5], ["F", "4e", 0, 0, 0.2857], ["F", "8h", 0.2501, 0.3228, 0]], "relaxed_in": "r²SCAN", "starting_structure": "a calculated one from the Alexandria database"}, "values": {"electron_mass_mₑ": 0.48, "electron_masses_by_direction_mₑ": {"in the ab plane": 0.47, "along c": 0.52}, "electron_density_of_states_mass_mₑ": 0.48, "effective_density_of_conduction_states_at_300_K_per_cm3": 8.3e+18, "conduction_bottom_at": "Γ", "distance_to_the_next_conduction_band_eV": 0.21, "hole_mass_mₑ": 29, "hole_masses_by_direction_mₑ": {"in the ab plane": 26, "along c": 38}, "hole_density_of_states_mass_mₑ": 28, "effective_density_of_valence_states_at_300_K_per_cm3": 3.7e+21, "valence_top_at": "near k = (0.19, 0.05, 1)", "distance_to_the_next_valence_band_eV": 0.0}, "ground_state": {"method": "r²SCAN", "program": "dft", "energy_above_hull_meV_per_atom": 0, "magnetic_order": "none"}, "run_times": {"this_property": ["r²SCAN single point with band energies, 3 runs (10 atoms, 4×4×4 k-mesh): from 8 s (bands at 1 k-point) to 21 s (bands at 39 k-points) on 4 vCPUs (Intel Xeon), summing to 46 s.", "r²SCAN single point with band energies, 4 runs (10 atoms, 4×4×4 k-mesh): from 6 s (bands at 141 k-points) to 13 s (bands at 320 k-points) on 16 vCPUs (Intel Xeon), summing to 42 s.", "BoltzTraP2, band interpolation and Boltzmann transport (10 atoms, 13 bands, 419 irreducible k-points): 25 s on 4 vCPUs (AMD EPYC).", "Together these used 16 vCPU-minutes."]}}